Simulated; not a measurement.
{"formula": "TiVO4", "space_group": "Cmmm", "property": "magnetic ground state among collinear orders", "method": {"name": "r²SCAN+U (U = 1.4 eV on Ti and 1 eV on V)", "program": "dft", "known_error": "On oxides and halides with a U in our tests, it told rightly whether a magnet has a net moment or is an antiferromagnet in 158 of 184, missed measured ordered moments by 0.3 μB on average, and gave an order to 10 of 11 that really have none. Its competing phases and elements may have used one too. Put on one zero, their energies agreed within 0.13 meV per atom in nine of ten, but about one magnetic run in fifty ended in another state."}, "notes": ["The moments are spins alone, and a site's is that within a sphere whose radius is about 0.4 of its atom's shortest bond.", "A U can give moments to a compound with one d electron that really has none, as it does the metal SrVO₃, and VO₂, whose ions really pair."], "caution": "Some of these results are doubtful; see the notes after them.", "structure": {"cell": {"a": 6.364, "b": 6.409, "c": 2.981}, "sites": [["Ti", "2a", 0, 0, 0], ["V", "2c", 0.5, 0, 0.5], ["O", "4h", 0.2007, 0, 0.5], ["O", "4i", 0, 0.3048, 0]], "relaxed_in": "r²SCAN+U (U = 1.4 eV on Ti and 1 eV on V)", "starting_structure": "a calculated one from the Alexandria database"}, "values": {"magnetic_order": "antiferromagnetic", "kind_of_order_is_decided_in_this_method": true, "net_moment_μB_per_formula_unit": 0.0, "site_moments_μB": {"V": [0.83, -0.83]}, "list_of_orders": [{"order": "the ground state's order (spins opposed in none of the V–V pairs at 2.98 Å, half at 4.52 Å, none at 6.36 Å and all at 6.41 Å)", "energy_meV_per_magnetic_atom": -1.6}, {"order": "spins opposed in none of the V–V pairs at 2.98 Å, half at 4.52 Å, all at 6.36 Å and all at 6.41 Å", "energy_meV_per_magnetic_atom": -1.5}, {"order": "spins opposed in none of the V–V pairs at 2.98 Å, 1/4 at 4.52 Å, half at 6.36 Å and half at 6.41 Å", "energy_meV_per_magnetic_atom": -0.8}, {"order": "parallel spins", "energy_meV_per_magnetic_atom": 0}, {"order": "spins opposed in all of the V–V pairs at 2.98 Å, half at 4.52 Å, all at 6.36 Å and all at 6.41 Å", "energy_meV_per_magnetic_atom": 9.5}]}, "ground_state": {"method": "r²SCAN+U", "program": "dft", "energy_above_hull_meV_per_atom": 25}, "notes_on_the_results": {"notes": ["By their coarse meshes of k-points, the list's energies can be several meV off.", "Another structure of this formula, one from Alexandria in space group C2/m, lies 20 meV per atom below the crystal.", "Spins are parallel out to 2.98 Å, and opposed in half of the V–V pairs at 4.52 Å and in half at 5.41 Å. The spins form (010) layers 3.2 Å apart, two up and two down.", "This is the lowest state found from 13 collinear starts. The list's distances and energies, per V, are from rougher runs with fewer k-points, on the structure relaxed from parallel spins. With the full k-points, and relaxed only where that promised a gain, this state lies 1.6 meV per V below parallel spins. Relaxing this order promised next to no gain, so its structure is the one to which the parallel start relaxed. The list leaves out further states, from +0.4 up.", "The electrons with a U may settle in several states, and this is the lowest that a search found in this cell."]}}